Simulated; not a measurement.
{"title": "On ScF₃(100) at its fivefold site, one Sc atom takes 2 NH₃", "sort": "ligand addition", "process": "A model of a step in thermal atomic layer etching. Materials and reagents are varied systematically, so this pair needn't be a known or workable etch.", "surface": "ScF₃(100) at its fivefold site. The reacting atom is one of the top Sc atoms, chosen for its low coordination. It starts with 5 F as neighbours, of which no F is terminal.", "notation": "Each energy is that of its equation's right side less the left, so it's negative where energy is released. What isn't in square brackets is a gas.", "series": [{"series": "On fluorides and fluorinated surfaces, a metal atom takes 2 NH₃", "what_changes": "the surface", "here": "ScF₃(100) at its fivefold site"}, {"series": "On ScF₃(100) at its fivefold site, one Sc atom takes 2 of a neutral base", "what_changes": "the ligand", "here": "NH₃"}, {"series": "On ScF₃(100) at its fivefold site, one Sc atom takes one NH₃ after another", "what_changes": "their number", "here": 2}], "method": {"slab": "The slab was cut from the crystal, at r²SCAN+rVV10's lattice, as a stoichiometric and nonpolar one whose ending the learned potential PET-MAD chose. Both its sides were relaxed in r²SCAN+rVV10 before its lowest atoms were held. For this record DFT relaxed all but the 35 held atoms of the slab's 120 (Sc₃₀F₉₀), in a periodic cell of 12.72 by 12.72 Å at 90° (1.62 nm²) that is 32.5 Å high.", "dft": "Plane-wave PAW DFT in our DFT code, with a cutoff of 570 eV (around which the plane waves fade out), the Γ point alone, Gaussian smearing of 0.02 eV and a dipole correction. Each gas is one molecule in a box, at the same cutoff. Structures were converged on r²SCAN+rVV10's own forces, to 0.03 eV/Å unless a doubt says otherwise, by our optimiser, in which a learned potential only chooses the next point. Each energy is then a single point with a search for lower electronic states, magnetic ones included. The values in HSE06-D3(BJ), rev-vdW-DF2, RPBE and ωB97M-V are such single points on r²SCAN+rVV10's structures, and not those methods' own minima or saddles. RPBE has no dispersion term, so can put a state that dispersion binds, as it does a large adsorbed molecule, far too high.", "search": "Each changed surface was searched with the potential PET-MAD-S 1.6, learned from r²SCAN without spin, with D3(BJ) added, in 144 to 528 relaxations from random starts, short hot dynamics, ligands placed anew and hops of anions. Only forms in which every ligand is whole and bonded to the reacting atom, and no other metal atom has moved by over 1.6 Å, were counted. Those counts include a deeper search, from new starts and with more moves of anions, for the surface with 2 NH₃ on its Sc atom and the surface without its Sc atom and 3 F. The vacancy was also searched without the limit on moves. More starts were then made from these states' forms and their relatives' (with other ligands, or more or fewer, on this slab or a like one), and most were first relaxed and ranked with a second learned potential. Such a start led DFT to the given form of [the surface without its Sc atom and 3 F] and [the surface without its Sc atom and 3 F, with its other metal atoms free to change sites]. This record's counts and times leave out that ranking, and the starts that weren't kept. Molecules' shapes and spins were searched with the learned potential OrbMol-v2. DFT relaxed the lowest one or few of each, and its own lowest is given. A lower form may exist.", "crystal": "The bulk crystal is ScF₃ in the space group Pm-3m, relaxed in r²SCAN+rVV10, with a 5×5×5 mesh of k-points."}, "known_errors": ["This sort of step hasn't been checked against measurements on surfaces.", "A search with twice the effort and another seed led DFT to a form of one of the changed surfaces over 0.1 eV lower in 11 of 46 repeated cases (by up to 1.33 eV). Those repeats were made without any deeper search. On halides, slabs with 1.5 to 2.1 times the atoms changed 12 cases' energies by 0.076 eV on average (2.1% of their mean size), and by at most 0.22. VASP, on the same structures and where it found the same total moments, changed 26 cases' energies by 0.035 eV on average (1.3% of their mean size), and by at most 0.18. A finer k-mesh changed 24 cases' energies by 0.007 eV on average (0.2% of their mean size), and by at most 0.08.", "With two or more ligands on the atom, one search alone can miss a far lower form. ", "Molecules and crystals passed our check of the changes between like cases, against measured or tabulated enthalpies, which include the vibrations that these energies lack. r²SCAN+rVV10's mean errors, with their shares of the enthalpies' mean size, were 0.17 eV (5%) for 19 sublimations of halides, 0.10 eV (9%) for 13 gaseous dimers and adducts, 0.31 eV (33%) for 9 gas reactions that each exchange two to four F for Cl (half of it from InF₃ alone) and 0.33 eV (35%) for 4 reactions that form gaseous acetylacetonates. In the first two groups its values mostly lie above the enthalpies. On r²SCAN+rVV10's structures the four shares were 4, 8, 50 and 52% in HSE06-D3(BJ); 11, 10, 39 and 46% in rev-vdW-DF2; 43, 42, 41 and 53% in RPBE; 4, 5, 35 and 24% in ωB97M-V.", "Energies are electronic ones, extrapolated to no smearing, with no zero-point, thermal or entropy terms and no spin–orbit coupling. They hold for this slab and coverage, and the slab's size wasn't varied for this case.", "These are differences between minima. No barrier was calculated, nor any decomposition of the ligands, and each gas is the one written molecule, though some would condense or form larger ones."], "doubts": ["Some of these results are doubtful; see the notes after them."], "values": [{"quantity": "energy to take up the last ligand", "definition": "[the surface with 1 NH₃ on its Sc atom] + NH₃ → [the surface with 2 NH₃ on its Sc atom]", "eV": {"r²SCAN+rVV10": -0.63, "HSE06-D3(BJ)": -0.48, "rev-vdW-DF2": -0.42, "RPBE": 0.2, "ωB97M-V": -0.56}, "agreement": "The 4 methods with dispersion agree on the sign, and span 0.21 eV, or 33% of r²SCAN+rVV10's value. RPBE, without dispersion, has the opposite sign to r²SCAN+rVV10."}, {"quantity": "energy for the atom to leave with its ligands", "definition": "[the surface with 2 NH₃ on its Sc atom] → [the surface without its Sc atom and 3 F] + ScF₃(NH₃)₂", "eV": {"r²SCAN+rVV10": 4.89, "HSE06-D3(BJ)": 5.28, "rev-vdW-DF2": 4.48, "RPBE": 3.61, "ωB97M-V": 4.93}, "agreement": "The 4 methods with dispersion agree on the sign, and span 0.80 eV, or 16% of r²SCAN+rVV10's value. RPBE, without dispersion, has the same sign as r²SCAN+rVV10."}, {"quantity": "energy for the atom to leave as its plain halide", "definition": "[the starting surface] → [the surface without its Sc atom and 3 F] + ScF₃", "eV": {"r²SCAN+rVV10": 5.04, "HSE06-D3(BJ)": 5.53, "rev-vdW-DF2": 4.78, "RPBE": 4.57, "ωB97M-V": 5.09}, "agreement": "The 4 methods with dispersion agree on the sign, and span 0.75 eV, or 15% of r²SCAN+rVV10's value. RPBE, without dispersion, has the same sign as r²SCAN+rVV10."}, {"quantity": "energy of the whole removal from this site", "definition": "[the starting surface] + 2 NH₃ → [the surface without its Sc atom and 3 F] + ScF₃(NH₃)₂", "eV": {"r²SCAN+rVV10": 2.45, "HSE06-D3(BJ)": 3.02, "rev-vdW-DF2": 2.4, "RPBE": 2.61, "ωB97M-V": 2.54}, "agreement": "The 4 methods with dispersion agree on the sign, and span 0.62 eV, or 25% of r²SCAN+rVV10's value. RPBE, without dispersion, has the same sign as r²SCAN+rVV10."}, {"quantity": "energy of the vacancy's healing", "definition": "[the surface without its Sc atom and 3 F] → [the surface without its Sc atom and 3 F, with its other metal atoms free to change sites]", "eV": {"r²SCAN+rVV10": -0.47, "HSE06-D3(BJ)": -0.46, "rev-vdW-DF2": -0.44, "ωB97M-V": -0.5}}, {"quantity": "energy of the whole removal from the bulk crystal", "definition": "[one Sc atom's share of the bulk crystal] + 2 NH₃ → ScF₃(NH₃)₂", "eV": {"r²SCAN+rVV10": 1.17, "HSE06-D3(BJ)": 1.19, "rev-vdW-DF2": 0.88, "RPBE": 0.52, "ωB97M-V": 1.23}, "agreement": "The 4 methods with dispersion agree on the sign, and span 0.35 eV, or 30% of r²SCAN+rVV10's value. RPBE, without dispersion, has the same sign as r²SCAN+rVV10."}], "notes": ["In the search for the surface with 2 NH₃ on its Sc atom, the learned potential met a form 0.96 eV below its own lowest, in which a ligand was no longer bonded to the reacting atom, and which DFT didn't calculate. That form was passed over, so the state may be metastable.", "The energies of leaving and removal are to the vacancy at the atom's own site. Adding the energy of healing gives them once its neighbours have moved. The healed form includes a wider rearrangement of the slab."], "states": {"about": "All of these are r²SCAN+rVV10's, unless a key names another method. An atom's number is its place in the cell, and a bonded neighbour is any atom within about 1.3 times the sum of the covalent radii. A slab's gap and edges are those of the whole thin slab at its k-points, surface states and underside included, so they aren't the material's own. Where a molecule has no bound empty level, its LUMO is a state of its box. The dipole is the whole cell's, and is positive where its positive end is on top. Numbers differ from state to state. Positions are those of the reacting atom, its ligands and their bonded neighbours, or of the atoms around a vacancy, with the vacuum along +z.", "each": [{"state": "the starting surface", "formula": "Sc₃₀F₉₀", "bonded_neighbours_Å": {"Sc23": "F70 1.92, F97 1.98, F98 1.99, F99 1.99, F92 1.99"}, "bonds_that_tie_it_to_the_surface_Å": {"Sc23": [1.92, 1.98, 1.99, 1.99, 1.99]}, "bader_charges_e": {"Sc23": 2.27}, "gap_eV": {"r²SCAN+rVV10": 5.96, "HSE06-D3(BJ)": 7.66}, "band_edges_from_the_vacuum_eV": {"r²SCAN+rVV10": {"highest_filled": -10.08, "lowest_empty": -4.12}, "HSE06-D3(BJ)": {"highest_filled": -11.18, "lowest_empty": -3.52}}, "dipole_e_Å": 0.01, "positions_Å": "Sc23 8.91 1.27 15.91; F70 8.82 1.41 13.99; F92 10.78 0.63 16.08; F97 9.55 3.12 16.28; F98 7.06 1.87 16.30; F99 8.31 -0.61 16.11"}, {"state": "the surface with 1 NH₃ on its Sc atom", "formula": "Sc₃₀NH₃F₉₀", "other_starts_relaxed_by_dft_lie_higher_by_eV": [0.04], "bonded_neighbours_Å": {"Sc23": "F70 2.00, F98 2.01, F97 2.01, F92 2.02, F99 2.02, N121 2.27"}, "bonds_that_tie_it_to_the_surface_Å": {"Sc23": [2.0, 2.01, 2.01, 2.02, 2.02]}, "ligands'_bonds_to_metal_atoms_Å": ["NH₃: N121–Sc23 2.27"], "rise_from_its_starting_place_Å": 0.04, "bader_charges_e": {"Sc23": 2.26, "N121": -1.2, "sum over the ligands": 0.1}, "gap_eV": {"r²SCAN+rVV10": 5.88, "HSE06-D3(BJ)": 7.42}, "dipole_e_Å": 0.51}, {"state": "the surface with 2 NH₃ on its Sc atom", "formula": "Sc₃₀N₂H₆F₉₀", "other_starts_relaxed_by_dft_lie_higher_by_eV": [0.04], "bonded_neighbours_Å": {"Sc23": "F98 2.06, F92 2.07, F97 2.07, F99 2.08, F70 2.09, N125 2.35, N121 2.37"}, "bonds_that_tie_it_to_the_surface_Å": {"Sc23": [2.06, 2.07, 2.07, 2.08, 2.09]}, "ligands'_bonds_to_metal_atoms_Å": ["NH₃: N121–Sc23 2.37", "NH₃: N125–Sc23 2.35"], "rise_from_its_starting_place_Å": 0.26, "bader_charges_e": {"Sc23": 2.25, "N121": -1.17, "N125": -1.15, "sum over the ligands": 0.17}, "gap_eV": {"r²SCAN+rVV10": 5.16, "HSE06-D3(BJ)": 6.63}, "band_edges_from_the_vacuum_eV": {"r²SCAN+rVV10": {"highest_filled": -8.36, "lowest_empty": -3.2}, "HSE06-D3(BJ)": {"highest_filled": -9.19, "lowest_empty": -2.57}}, "dipole_e_Å": 0.81, "positions_Å": "Sc23 8.93 1.21 16.17; F70 8.87 1.32 14.08; F92 10.89 0.70 15.75; F97 9.63 3.14 15.93; F98 6.98 1.84 15.92; F99 8.13 -0.66 15.76; N121 8.40 2.27 18.21; H122 8.66 1.80 19.07; H123 7.39 2.44 18.28; H124 8.85 3.19 18.26; N125 9.63 -0.23 17.89; H126 10.03 -1.05 17.44; H127 8.88 -0.59 18.47; H128 10.38 0.14 18.47"}, {"state": "NH₃", "formula": "NH₃", "bader_charges_e": {"N1": -1.05}}, {"state": "the surface without its Sc atom and 3 F", "formula": "Sc₂₉F₈₇", "other_starts_relaxed_by_dft_lie_higher_by_eV": [0.4, 0.5, 0.62, 0.79], "bonded_neighbours_Å": {"Sc13": "F39 1.91, F69 2.00, F68 2.00, F70 2.00, F61 2.01", "Sc25": "F100 1.99, F109 2.03, F77 2.04, F90 2.04, F99 2.08, F101 2.21", "Sc23": "F97 2.00, F108 2.01, F95 2.02, F71 2.03, F92 2.11, F96 2.16", "Sc24": "F74 1.98, F98 2.00, F94 2.00, F108 2.13, F97 2.13, F99 2.14", "Sc28": "F86 2.00, F105 2.01, F106 2.03, F89 2.04, F109 2.11, F100 2.14", "F95": "Sc23 2.02, Sc22 2.11", "F90": "Sc25 2.04, Sc29 2.09"}, "gap_eV": {"r²SCAN+rVV10": 5.6, "HSE06-D3(BJ)": 7.32}, "dipole_e_Å": 0.18, "positions_Å": "Sc13 8.92 1.25 11.89; Sc23 7.74 -3.77 15.88; Sc24 6.18 -6.68 15.83; Sc25 3.96 2.60 15.89; Sc28 1.01 4.07 15.81; F90 2.55 1.25 15.30; F95 9.05 -5.18 15.27"}, {"state": "ScF₃(NH₃)₂", "formula": "ScN₂H₆F₃", "bonded_neighbours_Å": {"Sc1": "F3 1.89, F2 1.89, F4 1.89, N9 2.33, N5 2.33"}, "bader_charges_e": {"Sc1": 2.13, "F2": -0.77, "F3": -0.77, "F4": -0.77, "N5": -1.13, "N9": -1.13}, "homo_lumo_gap_eV": {"r²SCAN+rVV10": 7.3, "HSE06-D3(BJ)": 7.95}, "positions_Å": "Sc1 7.65 8.04 8.97; F2 6.82 6.37 8.70; F3 6.95 9.58 8.13; F4 9.18 8.18 10.07; N5 9.02 7.66 7.11; H6 8.81 6.76 6.69; H7 10.00 7.67 7.37; H8 8.87 8.37 6.41; N9 6.29 8.42 10.82; H10 5.72 9.25 10.69; H11 6.85 8.55 11.65; H12 5.66 7.64 10.97"}, {"state": "ScF₃", "formula": "ScF₃", "bonded_neighbours_Å": {"Sc1": "F3 1.84, F4 1.84, F2 1.84"}, "bader_charges_e": {"Sc1": 2.16, "F4": -0.72}}, {"state": "the surface without its Sc atom and 3 F, with its other metal atoms free to change sites", "formula": "Sc₂₉F₈₇", "other_starts_relaxed_by_dft_lie_higher_by_eV": [0.77, 0.79, 0.99, 1.0, 1.0, 1.1, 1.26], "bonded_neighbours_Å": {"Sc29": "F69 1.92, F96 1.96, F97 2.02, F91 2.02, F95 2.12", "F95": "Sc22 2.11, Sc29 2.12", "F69": "Sc29 1.92, Sc13 2.10", "F97": "Sc29 2.02, Sc23 2.17", "F96": "Sc29 1.96, Sc25 2.12", "F91": "Sc29 2.02, Sc26 2.12", "Sc26": "F81 1.95, F103 2.03, F104 2.04, F98 2.08, F109 2.09, F91 2.12", "Sc21": "F63 1.96, F105 2.04, F93 2.07, F107 2.10, F108 2.10, F92 2.10"}, "gap_eV": {"r²SCAN+rVV10": 5.53, "HSE06-D3(BJ)": 7.13}, "dipole_e_Å": 1.14}]}, "notes_on_the_results": {"doubts": ["In the surface without its Sc atom and 3 F, 3 atoms that lay over 6 Å from the site have moved by over 0.9 Å, so its energy includes a wider rearrangement, and may depend on the cell.", "Against the bulk crystal the vacancy costs 1.28 eV in r²SCAN+rVV10 but 1.83 in HSE06-D3(BJ), so its form may be peculiar to the former."]}, "run_times": ["r²SCAN+rVV10 relaxation in our DFT code, with the learned potential PET-MAD choosing the steps, 19 runs (116 to 128 atoms): 44 to 690 s each on 16 vCPUs (AMD EPYC, AMD EPYC 9755, Intel Xeon).", "r²SCAN+rVV10 single point in our DFT code, with a search for lower electronic states, 19 runs (116 to 128 atoms): 87 to 523 s each on 16 vCPUs (AMD EPYC, AMD EPYC 9755, Intel Xeon, Intel Xeon 6975P-C).", "search for low forms with the learned potential PET-MAD and D3(BJ), 5 runs (116 to 128 atoms): 1,028 to 3,944 s each on 16 vCPUs (AMD EPYC, Intel Xeon).", "search for low forms with the learned potential PET-MAD and D3(BJ), 3 runs (116 to 120 atoms): 1,536 to 3,007 s each on 32 vCPUs (AMD EPYC).", "rev-vdW-DF2 single point in our DFT code, with a search for lower electronic states, 5 runs (116 to 128 atoms): 55 to 125 s each on 16 vCPUs (AMD EPYC, AMD EPYC 9755, Intel Xeon).", "RPBE single point in our DFT code, with a search for lower electronic states, 5 runs (116 to 128 atoms): 38 to 113 s each on 16 vCPUs (AMD EPYC, AMD EPYC 9755).", "HSE06-D3(BJ) single point in our DFT code, with a search for lower electronic states, 4 runs (116 to 128 atoms): 18 to 24 s each on one H100.", "ωB97M-V single point in our DFT code, with a search for lower electronic states (120 atoms): 54 s on one H200.", "HSE06-D3(BJ) single point in our DFT code, with a search for lower electronic states (124 atoms): 475 s on 16 vCPUs (AMD EPYC).", "a run of our DFT code that needed more memory (124 atoms): 728 s on 16 vCPUs (AMD EPYC).", "ωB97M-V single point in our DFT code, with a search for lower electronic states, 4 runs (116 to 128 atoms): 52 to 63 s each on one H100.", "search for a molecule's low forms with the learned potential OrbMol-v2, 3 runs (4 to 12 atoms): 13 to 28 s each on 8 vCPUs (AMD EPYC).", "r²SCAN+rVV10 relaxation of a molecule in our DFT code, with the learned potential OrbMol-v2 choosing the steps, 3 runs (4 to 12 atoms): 15 to 60 s each on 16 vCPUs (AMD EPYC).", "r²SCAN+rVV10 single point of a molecule in our DFT code, with a search for lower electronic states, 3 runs (4 to 12 atoms): 36 to 106 s each on 8 vCPUs (AMD EPYC, Intel Xeon).", "rev-vdW-DF2 single point of a molecule in our DFT code, with a search for lower electronic states, 3 runs (4 to 12 atoms): 20 to 70 s each on 8 vCPUs (AMD EPYC, Intel Xeon).", "RPBE single point of a molecule in our DFT code, with a search for lower electronic states, 3 runs (4 to 12 atoms): 9 to 38 s each on 8 vCPUs (AMD EPYC, Intel Xeon).", "HSE06-D3(BJ) single point of a molecule in our DFT code, with a search for lower electronic states, 2 runs (4 atoms): 23 to 24 s each on 8 vCPUs (AMD EPYC).", "ωB97M-V single point of a molecule in our DFT code, with a search for lower electronic states, 2 runs (4 atoms): 60 to 68 s each on 8 vCPUs (AMD EPYC).", "HSE06-D3(BJ) single point of a molecule in our DFT code, with a search for lower electronic states (12 atoms): 56 s on 16 vCPUs (Intel Xeon).", "ωB97M-V single point of a molecule in our DFT code, with a search for lower electronic states (12 atoms): 202 s on 16 vCPUs (Intel Xeon Platinum 8488C).", "r²SCAN+rVV10 single point of the bulk crystal in our DFT code, with a search for lower electronic states (4 atoms): 5 s on 16 vCPUs (AMD EPYC).", "rev-vdW-DF2 single point of the bulk crystal in our DFT code, with a search for lower electronic states (4 atoms): 4 s on 16 vCPUs (AMD EPYC).", "RPBE single point of the bulk crystal in our DFT code, with a search for lower electronic states (4 atoms): 5 s on 16 vCPUs (AMD EPYC).", "HSE06-D3(BJ) single point of the bulk crystal in our DFT code, with a search for lower electronic states (4 atoms): 13 s on one H200.", "ωB97M-V single point of the bulk crystal in our DFT code, with a search for lower electronic states (4 atoms): 16 s on one H200."]}